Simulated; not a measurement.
{"formula": "Rh2HfGa", "space_group": "I4/mmm", "property": "Bader charges", "method": {"name": "r²SCAN, with Bader's analysis of the density", "program": "our DFT code", "known_error": "In our tests on over 100 crystals, our DFT code's and VASP's mean charges of an element differed by 0.01 e in the median, and by about 0.3 e at most, in perchlorates, where our DFT code's match a calculation with all the electrons."}, "notes": ["A Bader charge is not an oxidation state: in a salt it's usually smaller, and in an alloy it also counts how the atoms share the space.", "Our own script averages the atoms' charges, and gives any maximum of the density on a bond between two like atoms of a non-metal or metalloid to those atoms.", "Electrons between the atoms, as in an electride, count as an atom's unless the density has a maximum there.", "The values leave out spin–orbit coupling."], "caution": "The crystal's structure or ground state is in some doubt; see the notes after the results.", "structure": {"cell": {"a": 4.208, "c": 6.905}, "sites": [["Rh", "4d", 0, 0.5, 0.25], ["Hf", "2a", 0, 0, 0], ["Ga", "2b", 0, 0, 0.5]], "relaxed_in": "r²SCAN", "starting_structure": "a calculated one from the Open Quantum Materials Database"}, "values": {"mean_charges_e": {"Rh": -1.0, "Hf": 1.73, "Ga": 0.27}, "mean_basin_volumes_Å3": {"Rh": 18.1, "Hf": 12.1, "Ga": 12.9}}, "ground_state": {"method": "r²SCAN", "program": "our DFT code", "energy_above_hull_meV_per_atom": 0, "magnetic_order": "none"}, "notes_on_the_results": {"notes": ["The remaining notes are on the crystal's structure and ground state.", "Learned potentials relaxed some other structures of this formula and put them higher, and DFT didn't calculate them, so one may still be lower."]}, "run_times": {"this_property": ["Our DFT code, r²SCAN single point with Bader charges (4 atoms, 3,456 k-points): 24 s on 4 vCPUs (AMD EPYC)."]}}